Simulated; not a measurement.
{"formula": "LiTaO3", "space_group": "R3c", "property": "surface energy and band edges", "of": {"face": "(0 2 -2 1)", "terminations": ["half a plane of LiO, with TaO2 at 0.47 Å beneath it as cut", "half a plane of LiO, with TaO2 at 0.63 Å beneath it as cut"]}, "method": {"name": "r²SCAN on a slab", "program": "dft"}, "notes": ["The cut leaves half of one plane on each side, and a face that ends in a whole plane can have very different values.", "The cut breaks 12.5 Li–O (2.04 to 2.27 Å) and 10.4 Ta–O (1.91 to 2.07 Å) bonds per nm², for the two new faces together.", "The slab's two sides differ, so its energy and stress are their means, and any pair of numbers is in the order of the terminations.", "The slab is bare and stoichiometric. A learned potential (PET-OMat) chose its cut.", "The values leave out spin–orbit coupling.", "The remaining notes are on the crystal's structure and ground state.", "In a wide-gap oxide of Ti, V, Nb, Ta, Mo or W, the gap in r²SCAN is typically 0 to 15% below the measured edge of absorption, by our tests.", "With spin–orbit coupling a gap in r²SCAN is usually too narrow, so it needn't be nearer the real one than the gap without."], "caution": "Some of these results are doubtful; see the notes after them.", "values": {"mean_surface_energy_J_per_m2": null, "ionisation_energy_eV": null, "electron_affinity_eV": null}, "structure": {"cell": {"a": 5.137, "c": 13.801}, "sites": [["Li", "6a", 0, 0, 0], ["Ta", "6a", 0, 0, 0.2169], ["O", "18b", 0.0472, 0.3437, 0.2857]], "relaxed_in": "r²SCAN", "starting_structure": "a measured one from the Crystallography Open Database", "slab": {"atoms": 160, "thickness_A": 17.6, "surface_cell": {"a": 9.67, "b": 10.27, "gamma": 74.6}}}, "ground_state": {"method": "r²SCAN", "program": "dft", "energy_above_hull_meV_per_atom": 0, "magnetic_order": "none"}, "notes_on_the_results": {"notes": ["As cut, the slab has an electric field inside, from a polar cut or from charge that passes between its sides, and it wasn't relaxed. Another termination of this face needn't have one. Such a field tilts a slab's levels, and makes its energy depend on its thickness. So its figures are unreliable, and none is given as a value.", "The remaining notes are on the crystal's structure and ground state.", "Learned potentials relaxed some other structures of this formula and put them higher, and DFT didn't calculate them, so one may still be lower."], "on_the_method": {"known_error": "None applies, since it gives no value."}}, "run_times": {"this_property": ["The learned potential PET-OMat, first guess at the structure, which DFT may not use (10 atoms): 10 s on 4 vCPUs (AMD EPYC).", "The learned potential PET-OMat, screening and relaxations of candidate slabs, 5 runs (at most 128 atoms): from 1.8 min (1 face) to 9.7 min (13 faces) on 16 vCPUs (AMD EPYC), summing to 20 min.", "r²SCAN single point, 13 runs: from 33 s (10 atoms, 1,980 k-points) to 11 min (80 atoms, 66 k-points, cell with vacuum) on 16 vCPUs (AMD EPYC), summing to 36 min.", "r²SCAN single point, 7 runs: from 6 s (10 atoms, 112 k-points) to 44 s (70 atoms, 3 k-points, cell with vacuum) on 4 vCPUs (AMD EPYC), summing to 94 s.", "r²SCAN single point (160 atoms, 36 k-points, cell with vacuum): 12 min on 32 vCPUs (AMD EPYC).", "r²SCAN relaxation in a fixed cell, 3 runs (cell with vacuum): from 5.5 min (70 atoms, 8 k-points, 5 steps) to 7.6 min (110 atoms, 8 k-points, 8 steps) on 16 vCPUs (AMD EPYC), summing to 19 min.", "r²SCAN single point with band energies (110 atoms, 8 k-points, bands at 18 k-points, cell with vacuum): 6.0 min on 16 vCPUs (AMD EPYC).", "r²SCAN single point with band energies (10 atoms, 4×4×4 k-mesh, bands at 1 k-point): 2 s on 4 vCPUs (AMD EPYC).", "HSE06 single point with band energies (10 atoms, 4×4×4 k-mesh, bands at 3 k-points): 14 s on 16 vCPUs (AMD EPYC).", "HSE06 single point (70 atoms, 3 k-points, cell with vacuum): 12 min on 16 vCPUs (AMD EPYC).", "Together these used 31 vCPU-hours.", "These runs were for 6 cuts of its faces together."]}}